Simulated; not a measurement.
{"formula": "BaTbMn2O5", "space_group": "P4/nmm", "property": "Bader charges", "method": {"name": "r²SCAN+U (U = 1.7 eV on Mn), with Bader's analysis of the density", "program": "our DFT code", "known_error": "In our tests on ten compounds of lanthanides with 4f in the core, our DFT code's charge on the lanthanide was 0.03 to 0.08 e higher than VASP's, and no other element's differed by more."}, "notes": ["Sites are numbered by element in the order of the structure's list, and are given only where an element's atoms differ by 0.05 e or more.", "A Bader charge is not an oxidation state: in a salt it's usually smaller, and in an alloy it also counts how the atoms share the space.", "Our own script averages the atoms' charges, and gives any maximum of the density on a bond between two like atoms of a non-metal or metalloid to those atoms.", "Electrons between the atoms, as in an electride, count as an atom's unless the density has a maximum there.", "The remaining notes are on the crystal's structure and ground state.", "Tb is calculated as trivalent, with its 4f electrons held in the core, so their moment and levels are left out. Its PAW file is pslibrary's, regenerated with an added f projector that was set by agreement with VASP.", "r²SCAN+U can choose the wrong magnetic order, or give one to a crystal that really has none."], "caution": "The crystal's structure or ground state is in some doubt; see the notes after the results.", "structure": {"origin_choice": 2, "cell": {"a": 5.571, "c": 7.615}, "sites": [["Ba", "2a", 0.75, 0.25, 0], ["Tb", "2b", 0.75, 0.25, 0.5], ["Mn", "2c", 0.25, 0.25, 0.2602], ["Mn", "2c", 0.25, 0.25, 0.7259], ["O", "2c", 0.25, 0.25, 0.9953], ["O", "8j", 0.0063, 0.0063, 0.685]], "relaxed_in": "r²SCAN+U (U = 1.7 eV on Mn)", "starting_structure": "a calculated one from the Materials Project"}, "values": {"mean_charges_e": {"Ba": 1.56, "Tb": 2.2, "Mn": 1.58, "O": -1.38}, "charges_of_unlike_sites_e": {"Mn1": 1.5, "Mn2": 1.66}, "mean_basin_volumes_Å3": {"Ba": 22.3, "Tb": 13.4, "Mn": 9.4, "O": 12.7}}, "ground_state": {"method": "r²SCAN+U", "program": "our DFT code", "energy_above_hull_meV_per_atom": 0, "magnetic_order_without_4f_moments": "antiferromagnetic", "kind_of_order_is_decided_in_this_method": false}, "notes_on_the_results": {"notes": ["The remaining notes are on the crystal's structure and ground state.", "The Mn ions lie on a symmetry axis and, by a rough count from the net moment, may have their d level partly filled, and no run started from a Jahn–Teller distortion that alternates from ion to ion. So r²SCAN+U could have missed a gap that needs such a distortion, or an order of the orbitals or charges.", "The crystal comes out as a metal with its U, which suits insulators: a U favours moments, and an order of charges or orbitals that would open a gap can be missed."]}, "run_times": {"this_property": ["Our DFT code, r²SCAN+U single point with Bader charges (18 atoms, 392 k-points, spin-polarised): 55 s on 16 vCPUs (AMD EPYC)."]}}